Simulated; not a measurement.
{"formula": "Na5VO5", "space_group": "Pbcm", "property": "infrared spectrum", "method": {"name": "r²SCAN, from the harmonic vibrations at Γ and the Born charges", "program": "dft", "known_error": "In our tests of r²SCAN on 200 measured infrared and Raman lines of 41 crystals, half of the frequencies were within 1.6% and nine in ten within 7%, soft ones worst, but no intensity was compared with a measurement."}, "notes": ["By symmetry, the optical modes are 19Ag + 20B1g + 14B2g + 13B3g, seen in Raman spectra alone; 13B1u + 19B2u + 18B3u, seen in infrared spectra alone; and 13Au, seen in neither.", "Only a few kinds of bond are examined in naming a mode's motion, so it may also stretch others.", "The lines are at their harmonic, transverse frequencies. Stability away from Γ wasn't calculated. Intensities are areas, averaged over directions and for a mole of the formula as it's written. A relative one has the largest as 100, and is null where symmetry forbids the line. Brackets give the direction of the field that is absorbed. Only the main shares of the kinetic energy are given.", "The remaining notes are on the crystal's structure and ground state.", "In our tests on thirteen oxides of pentavalent V, the gap in r²SCAN was from 13% narrower than the measured one to 30% wider, and more often wider."], "caution": "Some of these results are doubtful; see the notes after them.", "structure": {"cell": {"a": 5.742, "b": 15.951, "c": 6.564}, "sites": [["Na", "4c", 0.0209, 0.25, 0], ["Na", "4d", 0.1754, 0.0839, 0.25], ["Na", "4d", 0.5061, 0.2307, 0.25], ["Na", "8e", 0.2805, 0.5814, 0.0145], ["V", "4d", 0.2877, 0.4071, 0.25], ["O", "4d", -0.0089, 0.9461, 0.25], ["O", "4d", 0.1404, 0.6726, 0.25], ["O", "4d", 0.4812, 0.4887, 0.25], ["O", "8e", 0.3448, 0.1532, 0.5391]], "relaxed_in": "r²SCAN", "starting_structure": "a calculated one from the Materials Project"}, "values": {"infrared_active_lines": 50, "strongest_line_cm-1": 800, "its_intensity_km_per_mol": 841, "total_intensity_km_per_mol": 4134, "highest_polar_longitudinal_frequency_cm-1": 898, "lines": [{"frequency_cm-1": 47, "symmetry": "Ag", "relative_intensity": null, "raman_active": true, "kinetic_energy": "Na 46%, O 33%, V 21%"}, {"frequency_cm-1": 59, "symmetry": "Au", "relative_intensity": null, "raman_active": false, "kinetic_energy": "O 36%, Na 36%, V 28%", "motion": "shifts VO₄ groups"}, {"frequency_cm-1": 66, "symmetry": "B2u (∥ b)", "relative_intensity": 0, "raman_active": false, "kinetic_energy": "Na 38%, O 35%, V 27%", "motion": "shifts VO₄ groups"}, {"frequency_cm-1": 72, "symmetry": "B2g", "relative_intensity": null, "raman_active": true, "kinetic_energy": "Na 60%, O 26%"}, {"frequency_cm-1": 72, "symmetry": "B1g", "relative_intensity": null, "raman_active": true, "kinetic_energy": "O 40%, Na 34%, V 26%", "motion": "shifts VO₄ groups"}, {"frequency_cm-1": 105, "symmetry": "Ag", "relative_intensity": null, "raman_active": true, "kinetic_energy": "O 51%, Na 45%"}, {"frequency_cm-1": 110, "symmetry": "B3u (∥ a)", "relative_intensity": 0, "raman_active": false, "kinetic_energy": "O 42%, Na 37%, V 21%"}, {"frequency_cm-1": 110, "symmetry": "B3g", "relative_intensity": null, "raman_active": true, "kinetic_energy": "Na 44%, O 32%, V 24%"}, {"frequency_cm-1": 112, "symmetry": "B1u (∥ c)", "relative_intensity": 4, "raman_active": false, "kinetic_energy": "Na 69%, O 28%"}, {"frequency_cm-1": 113, "symmetry": "B2g", "relative_intensity": null, "raman_active": true, "kinetic_energy": "Na 82%, O 18%"}, {"frequency_cm-1": 120, "symmetry": "B1g", "relative_intensity": null, "raman_active": true, "kinetic_energy": "O 40%, Na 33%, V 27%", "motion": "shifts VO₄ groups"}, {"frequency_cm-1": 126, "symmetry": "B2g", "relative_intensity": null, "raman_active": true, "kinetic_energy": "Na 65%, O 35%"}, {"frequency_cm-1": 126, "symmetry": "B2u (∥ b)", "relative_intensity": 5, "raman_active": false, "kinetic_energy": "O 56%, Na 42%"}, {"frequency_cm-1": 127, "symmetry": "B1u (∥ c)", "relative_intensity": 0, "raman_active": false, "kinetic_energy": "Na 68%, O 31%"}, {"frequency_cm-1": 128, "symmetry": "B3u (∥ a)", "relative_intensity": 2, "raman_active": false, "kinetic_energy": "Na 56%, O 34%"}, {"frequency_cm-1": 129, "symmetry": "Au", "relative_intensity": null, "raman_active": false, "kinetic_energy": "O 61%, Na 39%", "motion": "turns VO₄ groups"}, {"frequency_cm-1": 130, "symmetry": "B3g", "relative_intensity": null, "raman_active": true, "kinetic_energy": "Na 63%, O 36%"}, {"frequency_cm-1": 133, "symmetry": "B1u (∥ c)", "relative_intensity": 4, "raman_active": false, "kinetic_energy": "Na 74%, O 25%"}, {"frequency_cm-1": 134, "symmetry": "B2g", "relative_intensity": null, "raman_active": true, "kinetic_energy": "Na 78%, O 19%"}, {"frequency_cm-1": 134, "symmetry": "B1g", "relative_intensity": null, "raman_active": true, "kinetic_energy": "Na 51%, O 46%"}, {"frequency_cm-1": 138, "symmetry": "Ag", "relative_intensity": null, "raman_active": true, "kinetic_energy": "O 40%, Na 31%, V 30%", "motion": "shifts VO₄ groups"}, {"frequency_cm-1": 144, "symmetry": "B1g", "relative_intensity": null, "raman_active": true, "kinetic_energy": "Na 73%, O 23%"}, {"frequency_cm-1": 148, "symmetry": "Au", "relative_intensity": null, "raman_active": false, "kinetic_energy": "Na 82%, O 15%"}, {"frequency_cm-1": 152, "symmetry": "B3g", "relative_intensity": null, "raman_active": true, "kinetic_energy": "Na 80%"}, {"frequency_cm-1": 154, "symmetry": "Ag", "relative_intensity": null, "raman_active": true, "kinetic_energy": "Na 88%"}, {"frequency_cm-1": 154, "symmetry": "B1u (∥ c)", "relative_intensity": 3, "raman_active": false, "kinetic_energy": "Na 58%, O 40%"}, {"frequency_cm-1": 158, "symmetry": "Au", "relative_intensity": null, "raman_active": false, "kinetic_energy": "Na 71%, O 26%"}, {"frequency_cm-1": 158, "symmetry": "B3u (∥ a)", "relative_intensity": 0, "raman_active": false, "kinetic_energy": "Na 70%, O 27%"}, {"frequency_cm-1": 159, "symmetry": "B2g", "relative_intensity": null, "raman_active": true, "kinetic_energy": "Na 55%, O 28%, V 18%"}, {"frequency_cm-1": 159, "symmetry": "B2u (∥ b)", "relative_intensity": 6, "raman_active": false, "kinetic_energy": "Na 84%, O 15%"}, {"frequency_cm-1": 163, "symmetry": "B1g", "relative_intensity": null, "raman_active": true, "kinetic_energy": "Na 63%, O 21%, V 16%"}, {"frequency_cm-1": 164, "symmetry": "B3g", "relative_intensity": null, "raman_active": true, "kinetic_energy": "Na 63%, O 32%"}, {"frequency_cm-1": 166, "symmetry": "B1u (∥ c)", "relative_intensity": 0, "raman_active": false, "kinetic_energy": "Na 79%"}, {"frequency_cm-1": 167, "symmetry": "B2u (∥ b)", "relative_intensity": 2, "raman_active": false, "kinetic_energy": "Na 55%, O 27%, V 18%"}, {"frequency_cm-1": 169, "symmetry": "Ag", "relative_intensity": null, "raman_active": true, "kinetic_energy": "Na 78%"}, {"frequency_cm-1": 171, "symmetry": "B3u (∥ a)", "relative_intensity": 0, "raman_active": false, "kinetic_energy": "Na 77%, O 18%"}, {"frequency_cm-1": 172, "symmetry": "B1g", "relative_intensity": null, "raman_active": true, "kinetic_energy": "Na 77%"}, {"frequency_cm-1": 177, "symmetry": "B2u (∥ b)", "relative_intensity": 7, "raman_active": false, "kinetic_energy": "Na 62%, O 22%, V 15%"}, {"frequency_cm-1": 180, "symmetry": "B1u (∥ c)", "relative_intensity": 2, "raman_active": false, "kinetic_energy": "Na 54%, O 42%"}, {"frequency_cm-1": 182, "symmetry": "B2g", "relative_intensity": null, "raman_active": true, "kinetic_energy": "Na 82%"}, {"frequency_cm-1": 187, "symmetry": "B3g", "relative_intensity": null, "raman_active": true, "kinetic_energy": "Na 72%, O 28%"}, {"frequency_cm-1": 189, "symmetry": "B3u (∥ a)", "relative_intensity": 22, "raman_active": false, "kinetic_energy": "Na 51%, O 32%, V 17%"}, {"frequency_cm-1": 189, "symmetry": "Au", "relative_intensity": null, "raman_active": false, "kinetic_energy": "Na 93%"}, {"frequency_cm-1": 192, "symmetry": "Ag", "relative_intensity": null, "raman_active": true, "kinetic_energy": "Na 72%, O 19%"}, {"frequency_cm-1": 195, "symmetry": "B1g", "relative_intensity": null, "raman_active": true, "kinetic_energy": "Na 72%, O 27%"}, {"frequency_cm-1": 198, "symmetry": "B2g", "relative_intensity": null, "raman_active": true, "kinetic_energy": "O 75%, Na 25%", "motion": "turns VO₄ groups"}, {"frequency_cm-1": 202, "symmetry": "B1u (∥ c)", "relative_intensity": 1, "raman_active": false, "kinetic_energy": "Na 51%, O 45%"}, {"frequency_cm-1": 203, "symmetry": "Au", "relative_intensity": null, "raman_active": false, "kinetic_energy": "Na 52%, O 44%"}, {"frequency_cm-1": 203, "symmetry": "Ag", "relative_intensity": null, "raman_active": true, "kinetic_energy": "Na 96%"}, {"frequency_cm-1": 203, "symmetry": "B3g", "relative_intensity": null, "raman_active": true, "kinetic_energy": "Na 79%, O 15%"}, {"frequency_cm-1": 203, "symmetry": "B2u (∥ b)", "relative_intensity": 3, "raman_active": false, "kinetic_energy": "Na 67%, O 31%"}, {"frequency_cm-1": 204, "symmetry": "B2g", "relative_intensity": null, "raman_active": true, "kinetic_energy": "Na 60%, O 32%"}, {"frequency_cm-1": 205, "symmetry": "B3u (∥ a)", "relative_intensity": 2, "raman_active": false, "kinetic_energy": "Na 60%, O 32%"}, {"frequency_cm-1": 206, "symmetry": "Au", "relative_intensity": null, "raman_active": false, "kinetic_energy": "Na 77%, O 18%"}, {"frequency_cm-1": 208, "symmetry": "Au", "relative_intensity": null, "raman_active": false, "kinetic_energy": "Na 54%, O 44%"}, {"frequency_cm-1": 208, "symmetry": "B1g", "relative_intensity": null, "raman_active": true, "kinetic_energy": "Na 93%"}, {"frequency_cm-1": 212, "symmetry": "Ag", "relative_intensity": null, "raman_active": true, "kinetic_energy": "O 54%, Na 30%, V 16%"}, {"frequency_cm-1": 215, "symmetry": "B3g", "relative_intensity": null, "raman_active": true, "kinetic_energy": "Na 58%, O 42%"}, {"frequency_cm-1": 215, "symmetry": "B2u (∥ b)", "relative_intensity": 0, "raman_active": false, "kinetic_energy": "Na 84%"}, {"frequency_cm-1": 221, "symmetry": "B1g", "relative_intensity": null, "raman_active": true, "kinetic_energy": "Na 86%"}, {"frequency_cm-1": 221, "symmetry": "B3u (∥ a)", "relative_intensity": 3, "raman_active": false, "kinetic_energy": "Na 91%"}, {"frequency_cm-1": 225, "symmetry": "B2u (∥ b)", "relative_intensity": 0, "raman_active": false, "kinetic_energy": "Na 92%"}, {"frequency_cm-1": 226, "symmetry": "B3u (∥ a)", "relative_intensity": 0, "raman_active": false, "kinetic_energy": "Na 93%"}, {"frequency_cm-1": 227, "symmetry": "B3g", "relative_intensity": null, "raman_active": true, "kinetic_energy": "Na 59%, O 39%"}, {"frequency_cm-1": 230, "symmetry": "B1u (∥ c)", "relative_intensity": 3, "raman_active": false, "kinetic_energy": "Na 88%"}, {"frequency_cm-1": 232, "symmetry": "B2g", "relative_intensity": null, "raman_active": true, "kinetic_energy": "Na 77%, O 22%"}, {"frequency_cm-1": 232, "symmetry": "B1u (∥ c)", "relative_intensity": 20, "raman_active": false, "kinetic_energy": "Na 80%, O 19%"}, {"frequency_cm-1": 235, "symmetry": "Ag", "relative_intensity": null, "raman_active": true, "kinetic_energy": "Na 96%"}, {"frequency_cm-1": 235, "symmetry": "Au", "relative_intensity": null, "raman_active": false, "kinetic_energy": "Na 82%, O 18%"}, {"frequency_cm-1": 236, "symmetry": "B2g", "relative_intensity": null, "raman_active": true, "kinetic_energy": "Na 82%, O 17%"}, {"frequency_cm-1": 237, "symmetry": "B2u (∥ b)", "relative_intensity": 6, "raman_active": false, "kinetic_energy": "Na 79%, O 21%"}, {"frequency_cm-1": 239, "symmetry": "B3g", "relative_intensity": null, "raman_active": true, "kinetic_energy": "Na 69%, O 29%"}, {"frequency_cm-1": 240, "symmetry": "B1g", "relative_intensity": null, "raman_active": true, "kinetic_energy": "Na 89%"}, {"frequency_cm-1": 245, "symmetry": "Ag", "relative_intensity": null, "raman_active": true, "kinetic_energy": "Na 82%, O 16%"}, {"frequency_cm-1": 252, "symmetry": "B2u (∥ b)", "relative_intensity": 7, "raman_active": false, "kinetic_energy": "Na 91%"}, {"frequency_cm-1": 256, "symmetry": "B1g", "relative_intensity": null, "raman_active": true, "kinetic_energy": "Na 73%, O 25%"}, {"frequency_cm-1": 268, "symmetry": "B3u (∥ a)", "relative_intensity": 0, "raman_active": false, "kinetic_energy": "Na 83%"}, {"frequency_cm-1": 280, "symmetry": "B2u (∥ b)", "relative_intensity": 0, "raman_active": false, "kinetic_energy": "Na 91%"}, {"frequency_cm-1": 285, "symmetry": "B3u (∥ a)", "relative_intensity": 0, "raman_active": false, "kinetic_energy": "Na 89%"}, {"frequency_cm-1": 285, "symmetry": "Ag", "relative_intensity": null, "raman_active": true, "kinetic_energy": "Na 93%"}, {"frequency_cm-1": 292, "symmetry": "B1g", "relative_intensity": null, "raman_active": true, "kinetic_energy": "Na 95%"}, {"frequency_cm-1": 332, "symmetry": "B1u (∥ c)", "relative_intensity": 0, "raman_active": false, "kinetic_energy": "O 96%", "motion": "bends VO₄ groups"}, {"frequency_cm-1": 336, "symmetry": "Au", "relative_intensity": null, "raman_active": false, "kinetic_energy": "O 95%", "motion": "bends VO₄ groups"}, {"frequency_cm-1": 341, "symmetry": "B2u (∥ b)", "relative_intensity": 12, "raman_active": false, "kinetic_energy": "O 78%, Na 18%", "motion": "bends VO₄ groups"}, {"frequency_cm-1": 344, "symmetry": "B2g", "relative_intensity": null, "raman_active": true, "kinetic_energy": "O 93%", "motion": "bends VO₄ groups"}, {"frequency_cm-1": 345, "symmetry": "Ag", "relative_intensity": null, "raman_active": true, "kinetic_energy": "O 83%", "motion": "bends VO₄ groups"}, {"frequency_cm-1": 346, "symmetry": "B1g", "relative_intensity": null, "raman_active": true, "kinetic_energy": "O 90%", "motion": "bends VO₄ groups"}, {"frequency_cm-1": 347, "symmetry": "B3g", "relative_intensity": null, "raman_active": true, "kinetic_energy": "O 94%", "motion": "bends VO₄ groups"}, {"frequency_cm-1": 348, "symmetry": "B3u (∥ a)", "relative_intensity": 10, "raman_active": false, "kinetic_energy": "O 84%", "motion": "bends VO₄ groups"}, {"frequency_cm-1": 359, "symmetry": "Ag", "relative_intensity": null, "raman_active": true, "kinetic_energy": "O 83%"}, {"frequency_cm-1": 365, "symmetry": "B1u (∥ c)", "relative_intensity": 0, "raman_active": false, "kinetic_energy": "O 81%, V 16%", "motion": "bends VO₄ groups"}, {"frequency_cm-1": 367, "symmetry": "B3u (∥ a)", "relative_intensity": 2, "raman_active": false, "kinetic_energy": "O 77%, Na 15%"}, {"frequency_cm-1": 371, "symmetry": "Au", "relative_intensity": null, "raman_active": false, "kinetic_energy": "O 89%"}, {"frequency_cm-1": 373, "symmetry": "B3g", "relative_intensity": null, "raman_active": true, "kinetic_energy": "O 90%"}, {"frequency_cm-1": 373, "symmetry": "B2u (∥ b)", "relative_intensity": 7, "raman_active": false, "kinetic_energy": "O 73%, Na 21%"}, {"frequency_cm-1": 374, "symmetry": "B2g", "relative_intensity": null, "raman_active": true, "kinetic_energy": "O 71%, Na 28%"}, {"frequency_cm-1": 374, "symmetry": "B1g", "relative_intensity": null, "raman_active": true, "kinetic_energy": "O 86%", "motion": "bends VO₄ groups"}, {"frequency_cm-1": 375, "symmetry": "B1u (∥ c)", "relative_intensity": 31, "raman_active": false, "kinetic_energy": "O 70%, Na 29%"}, {"frequency_cm-1": 378, "symmetry": "Ag", "relative_intensity": null, "raman_active": true, "kinetic_energy": "O 88%"}, {"frequency_cm-1": 378, "symmetry": "B2u (∥ b)", "relative_intensity": 9, "raman_active": false, "kinetic_energy": "O 84%, Na 15%"}, {"frequency_cm-1": 379, "symmetry": "B3u (∥ a)", "relative_intensity": 18, "raman_active": false, "kinetic_energy": "O 88%"}, {"frequency_cm-1": 380, "symmetry": "Au", "relative_intensity": null, "raman_active": false, "kinetic_energy": "O 80%, V 18%", "motion": "bends VO₄ groups"}, {"frequency_cm-1": 380, "symmetry": "B1g", "relative_intensity": null, "raman_active": true, "kinetic_energy": "O 76%, Na 21%"}, {"frequency_cm-1": 396, "symmetry": "Ag", "relative_intensity": null, "raman_active": true, "kinetic_energy": "O 88%"}, {"frequency_cm-1": 400, "symmetry": "B2u (∥ b)", "relative_intensity": 11, "raman_active": false, "kinetic_energy": "O 76%, V 16%", "motion": "bends VO₄ groups"}, {"frequency_cm-1": 402, "symmetry": "B2g", "relative_intensity": null, "raman_active": true, "kinetic_energy": "O 88%", "motion": "bends VO₄ groups"}, {"frequency_cm-1": 408, "symmetry": "B3u (∥ a)", "relative_intensity": 0, "raman_active": false, "kinetic_energy": "O 88%", "motion": "bends VO₄ groups"}, {"frequency_cm-1": 410, "symmetry": "B1g", "relative_intensity": null, "raman_active": true, "kinetic_energy": "O 79%, V 18%", "motion": "bends VO₄ groups"}, {"frequency_cm-1": 411, "symmetry": "B3g", "relative_intensity": null, "raman_active": true, "kinetic_energy": "O 86%", "motion": "bends VO₄ groups"}, {"frequency_cm-1": 412, "symmetry": "Ag", "relative_intensity": null, "raman_active": true, "kinetic_energy": "O 83%", "motion": "bends VO₄ groups"}, {"frequency_cm-1": 422, "symmetry": "B2u (∥ b)", "relative_intensity": 0, "raman_active": false, "kinetic_energy": "O 82%", "motion": "bends VO₄ groups"}, {"frequency_cm-1": 423, "symmetry": "B3u (∥ a)", "relative_intensity": 0, "raman_active": false, "kinetic_energy": "O 85%", "motion": "bends VO₄ groups"}, {"frequency_cm-1": 424, "symmetry": "B1g", "relative_intensity": null, "raman_active": true, "kinetic_energy": "O 73%, Na 27%"}, {"frequency_cm-1": 799, "symmetry": "B2u (∥ b)", "relative_intensity": 1, "raman_active": false, "kinetic_energy": "O 65%, V 35%", "motion": "stretches V–O antisymmetrically"}, {"frequency_cm-1": 800, "symmetry": "B3u (∥ a)", "relative_intensity": 100, "raman_active": false, "kinetic_energy": "O 65%, V 35%", "motion": "stretches V–O antisymmetrically"}, {"frequency_cm-1": 803, "symmetry": "B1u (∥ c)", "relative_intensity": 97, "raman_active": false, "kinetic_energy": "O 64%, V 36%", "motion": "stretches V–O antisymmetrically"}, {"frequency_cm-1": 804, "symmetry": "B2g", "relative_intensity": null, "raman_active": true, "kinetic_energy": "O 64%, V 36%", "motion": "stretches V–O antisymmetrically"}, {"frequency_cm-1": 818, "symmetry": "B1g", "relative_intensity": null, "raman_active": true, "kinetic_energy": "O 67%, V 32%", "motion": "stretches V–O antisymmetrically"}, {"frequency_cm-1": 819, "symmetry": "Ag", "relative_intensity": null, "raman_active": true, "kinetic_energy": "O 67%, V 32%", "motion": "stretches V–O antisymmetrically"}, {"frequency_cm-1": 831, "symmetry": "B2u (∥ b)", "relative_intensity": 50, "raman_active": false, "kinetic_energy": "O 79%, V 21%", "motion": "stretches V–O"}, {"frequency_cm-1": 835, "symmetry": "Au", "relative_intensity": null, "raman_active": false, "kinetic_energy": "O 66%, V 33%", "motion": "stretches V–O antisymmetrically"}, {"frequency_cm-1": 836, "symmetry": "B3g", "relative_intensity": null, "raman_active": true, "kinetic_energy": "O 66%, V 33%", "motion": "stretches V–O antisymmetrically"}, {"frequency_cm-1": 840, "symmetry": "B1g", "relative_intensity": null, "raman_active": true, "kinetic_energy": "O 96%", "motion": "stretches V–O symmetrically"}, {"frequency_cm-1": 841, "symmetry": "Ag", "relative_intensity": null, "raman_active": true, "kinetic_energy": "O 96%", "motion": "stretches V–O"}, {"frequency_cm-1": 841, "symmetry": "B3u (∥ a)", "relative_intensity": 2, "raman_active": false, "kinetic_energy": "O 99%", "motion": "stretches V–O symmetrically"}, {"frequency_cm-1": 847, "symmetry": "B2u (∥ b)", "relative_intensity": 33, "raman_active": false, "kinetic_energy": "O 87%", "motion": "stretches V–O"}, {"frequency_cm-1": 853, "symmetry": "B1g", "relative_intensity": null, "raman_active": true, "kinetic_energy": "O 66%, V 34%", "motion": "stretches V–O antisymmetrically"}, {"frequency_cm-1": 861, "symmetry": "Ag", "relative_intensity": null, "raman_active": true, "kinetic_energy": "O 67%, V 32%", "motion": "stretches V–O antisymmetrically"}, {"frequency_cm-1": 897, "symmetry": "B3u (∥ a)", "relative_intensity": 0, "raman_active": false, "kinetic_energy": "O 69%, V 30%", "motion": "stretches V–O antisymmetrically"}]}, "ground_state": {"method": "r²SCAN", "program": "dft", "energy_above_hull_meV_per_atom": 0, "magnetic_order": "none"}, "notes_on_the_results": {"notes": ["The second strongest line, at 803 cm⁻¹, is 97% as strong as the strongest, so a small error could make them change places.", "The Born charges, as means over directions and each element's atoms, are 1.03 for Na, 2.87 for V and −1.61 for O. A line's dipole needn't follow from the mean Born charges, since their principal values run from −2.92 to −0.88 for O.", "The remaining notes are on the crystal's structure and ground state.", "Learned potentials relaxed some other structures of this formula and put them higher, and DFT didn't calculate them, so one may still be lower."]}, "run_times": {"this_property": ["r²SCAN DFPT Γ-point phonons, permittivity and Born charges with their ground state (44 atoms, 24 k-points, further k-points of its own for the field's response): 1.9 min on 16 vCPUs (AMD EPYC)."]}}